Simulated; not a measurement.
{"formula": "LiCu3ZrSe4", "space_group": "P-43m", "property": "refractive index and optical absorption", "method": {"name": "r²SCAN by independent particles, moved to HSE06's gap, without excitons, local fields, phonons or spin–orbit coupling", "program": "dft", "known_error": "In our tests on 54 crystals with direct gaps over 1.2 eV, it missed the refractive index measured below the gap by 3% on average, while Abbe numbers were about a quarter too high, and absorption near the edge was often only half the measured."}, "notes": ["The onsets share the error of HSE06's gap. In our tests on nine compounds of Cu with an early transition metal, HSE06 was usually too wide, by 0.3 eV on average, and in two such oxides of Ag it was within 0.25.", "The remaining notes are on the crystal's structure and ground state.", "r²SCAN puts Cu's and Ag's filled d levels too high, so such a compound's gap is typically 0.6 to 1.1 eV too narrow, and can close."], "values": {"refractive_index_at_long_wavelengths": 2.52, "electronic_permittivity": 6.36, "refractive_index_at_589_nm": 2.72, "abbe_number": 9.2, "onset_of_direct_absorption_at_1_per_μm_eV": 2.9, "onset_above_band_gap_eV": 0.23, "onset_of_direct_absorption_at_10_per_μm_eV": 3.47, "direct_absorption_at_589_nm_per_μm": 0, "efficiency_of_an_ideal_solar_cell_0.5_μm_thick_by_direct_absorption_percent": 5.2}, "structure": {"cell": {"a": 5.812}, "sites": [["Li", "1a", 0, 0, 0], ["Cu", "3c", 0, 0.5, 0.5], ["Zr", "1b", 0.5, 0.5, 0.5], ["Se", "4e", 0.2503, 0.2503, 0.2503]], "relaxed_in": "r²SCAN", "starting_structure": "a calculated one from the Open Quantum Materials Database"}, "ground_state": {"method": "r²SCAN", "program": "dft", "energy_above_hull_meV_per_atom": 29, "magnetic_order": "none"}, "notes_on_the_results": {"notes": ["Every transition is moved up by 0.91 eV, which makes the least direct gap 2.89 eV, as in HSE06. The band gap in HSE06 is 2.67 eV, and without phonons nothing is absorbed between the two.", "The transition across r²SCAN's least direct gap, at Γ, is allowed: its Kane energy 2|p|²/m is 4.04 eV, as a mean over polarisations. That is summed over the 3 transitions within about 0.03 eV of the lowest.", "Up to 10 eV, the mean ε₂, smoothed by 0.1 eV, has peaks of 10 at 4.4 eV, 9.6 at 6.6 eV, 7.5 at 8.0 eV and 7.2 at 9.6 eV.", "Sunlight (AM1.5G) offers 4.3 mA/cm² above the band gap of 2.67 eV, of which a film 500 nm thick on a mirror, with no reflection at its front, absorbs 2.4 by direct transitions. With only the radiative loss of a perfect absorber with that gap, a film's efficiency would be 5.2%."]}, "run_times": {"this_property": ["HSE06 single point with band energies (9 atoms, 54 k-points, bands at 3 k-points): 24 s on 16 vCPUs (Intel Xeon).", "r²SCAN single point with independent-particle optics (9 atoms, 5×5×5 k-mesh, 111 bands, k·p interpolation between the k-points): 41 s on 4 vCPUs (Intel Xeon).", "r²SCAN single point with independent-particle optics (9 atoms, 5×5×5 k-mesh, 1 k-point for the optics, 21 empty bands): 19 s on 4 vCPUs (Intel Xeon).", "Together these used 10 vCPU-minutes."]}}